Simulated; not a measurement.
{"film": "RuAl", "face": "RuAl(100)", "precursor": "RuCp2", "co_reactants": ["Al(CH3)2Cl", "H2"], "abbreviations": {"CpH": "cyclopentadiene, C5H6", "Cp": "cyclopentadienyl, C5H5"}, "about": "A calculated cycle of thermal atomic layer deposition (ALD), in growth on one face of the film itself, so it says nothing of nucleation on another material. Its values are calculated, and use a measurement only where they say so. The precursor and the process may never have been tried, and volatility wasn't calculated. * marks an adsorbed species, (g) a gas and (s) a solid. Formulas show which atoms are joined, and no multiple bonds.", "caveat": "In rev-vdW-DF2's tests of this slab with Cl, CO and an adatom, a finer k-mesh than the energies' moved an energy of adsorption by up to 0.02 eV (0.9%), a wider cell (where the site was the same) by 0.02 eV (0.9%), and more held layers by 0.02 eV (1.2%), where the percentages are of those energies' mean size.", "series": ["Thermal ALD on RuAl(100) with Al(CH3)2Cl and then H2, in which the metal's precursor changes", "Thermal ALD on RuAl(100) from RuCp2, in which the co-reactant changes", "Thermal ALD from RuCp2 and Al(CH3)2Cl and then H2, in which the film or its face changes"], "conditions": "RuCp2 at 10 Pa for 2 s, then Al(CH3)2Cl at 100 Pa for 10 s, then H2 at 100 Pa for 10 s, each followed by 5 s in vacuum. Single Al(CH3)2Cl units are in equilibrium with larger molecules, which are taken to land as such units with no barrier.", "method": {"slab": "The slab was cut from the crystal at rev-vdW-DF2's lattice (a = 2.993 Å), and is 8.8 Å thick, with its lowest 57% of atoms held and Al outermost. In rev-vdW-DF2 it had the lowest surface energy of 8 endings of 5 low-index faces that aren't polar, each in its smallest cell, at chemical potentials midway between those of the film's equilibria with its two neighbouring solids.", "dft": "Plane-wave PAW DFT in our DFT code. Each adsorbed fragment and each step was calculated alone on a slab about 11 to 14 Å wide. Learned potentials proposed poses and paths, and rev-vdW-DF2 gave the structures and the adsorbates' harmonic vibrations. r²SCAN+rVV10, optB88-vdW and RPBE are single points on those. optB88-vdW is close kin to rev-vdW-DF2, so their agreement shows little. RPBE has no dispersion, and can leave a molecule unbound on those structures, which acts as a false barrier to its landing, so its kinetics means little for bulky precursors.", "network": "The steps were listed by rule: the loss of each ligand, the scissions of small fragments, chosen transfers of H and of ligands, and the ways to volatile products. A step outside that list may be faster. A metal complex or silane that any of our cycles doses is taken only in the pose in which it lands, even where a step makes it on the face. Some have a form that is lower by 0.2 to about 2 eV, so such a step can be far too slow. A larger ligand breaks down only by the one or two routes that a rough search with the learned potential PET-MAD found easiest, and takes H in one order. That choice matters: for one Ru precursor, adding other cycles' carbon fragments cut the growth 7 to 600 times, and the precursor's own deposition thousands of times. The co-reactant by itself runs on all this cycle's steps, which depend on the precursor's ligands, so its own deposit, and whether growth counts as self-limited, can differ greatly between cycles on one face.", "rates": "Harmonic transition-state theory, on the adsorbates' own modes less a saddle's lowest, with those under 50 cm⁻¹ raised to that, and ideal gases with their full entropy. There's no tunnelling, and equivalent paths count once. Diffusion and a molecule's landing in its adsorbed state are assumed to have no barrier. An atom joins or leaves a solid, with no barrier, as a bare adatom. On a flat face a lone one usually lies well above the solid, so the last ligand may leave more easily at a real step or island. A metal atom can also do so with one of the face's O, as at a kink, and in a further run with one halogen. Either can give etching, which may or may not be real. Where DFT's layers of a compound film's own elements, or of Al or Zn, gather into islands, atoms also pass straight between those and the solids, which can speed etching as well as growth, though a step's values are a lone adatom's. Other atoms first have to leave theirs.", "simulation": "Our own mean-field rate equations, with 15 sites a nm² and nothing fitted to measurements, ran from the clean face for up to 100 cycles. Residues can go on building up for thousands, so even a growth that isn't marked as still changing may later fall, or stop. By-products never return, one with a metal, Si or B but no C or H leaves no faster than its vapour pressure in that functional allows (where it isn't also a reactant, and the calculated solids and 100 Pa of O2 can make it up; RPBE's is often many powers of ten above the others', and can give false etching), and the face keeps its structure. In a cycle, residues stay on top and block the face, and a solid that their chemical potentials favour is only noted. The precursor was also run by itself, on the steps that all its cycles on this face share, and once more with its metal's carbides, nitrides, oxides and phosphides free to grow and one atomic layer of the film within reach. Any carbon of its own can also become graphite, with no barrier, in a third such run, and in no other. In those three its own O, and its N except on a nitride, are crowded as its other fragments are. No other solid has a surface of its own, so the model can miss the growth of an oxide that ends a real window. The cycles ended sooner only where they repeated exactly, or were very slow to integrate. Any others are marked as still changing if their deposit varied by over 5% plus 0.005 atoms a nm² in the last 30, unless they swing. A swing's mean can depend on the time steps. The metal and each calculated compound of the film's two elements can grow, with no barrier to nucleation or to mixing, though a bare metal atom reaches a compound only through its pure solid, and one atomic layer of the earlier film can react in each cycle, or in the whole of a reactant's run by itself. Many windows rest on that depth. Bare foreign adatoms that are under 1e-20 a site name no solid, unless the face also holds islands of them, or bare carbon chains. A gas whose solids weren't calculated is assumed to have another halide's vapour pressure: RuCl3 takes RuI3's. In rev-vdW-DF2 at 300 °C, 37 pairs of one metal's like chlorides, bromides and iodides, of which at least one was under 100 Pa, differed by a mean 0.8 powers of ten (6% of the free energy of vaporisation), and Mo's and Rh's fluorides by up to 4.", "crowding": "A fragment's binding weakens as in DFT's layers of it, or of one with the same two or more atoms other than H, and steeply beyond the densest, which a small cell can make too sharp for a large ligand. Any other, and NH3, is raised by the layer's spreading pressure times its van der Waals footprint, and if it's volatile by at most its binding. Any attraction in DFT's layers is left out, unless single atoms gather into islands. A gas with a calculated vapour pressure counts as volatile above 1e-4 Pa, a sharp switch that can itself start or stop the growth. Only this cycle's own layers lend their curves, so another cycle on this face may crowd the same fragment differently. A molecule that may lie on top of the layer takes almost no room, so one that evaporates slowly can pile up past a layer. A metal complex's saddle is raised as its reactants are, and any other by the mean of its two sides. There are no hydrogen bonds between unlike species, so NH3 and H2O are hindered too much. In 5678 of our rev-vdW-DF2 calculations of a fragment or a saddle in a layer of another, made after this rule was chosen, the mean rise was 0.52 eV, and 0.80 eV by this rule, whose mean error was 0.50 eV (77% of the rises' mean size). 40% of those layers were of O, CO, Cl or F, and 75% on pure metals. A full layer can jam, since a step's products need their whole size in it, which can give a false lack of growth. Growth can be very sensitive to those sizes: making one residue 7% smaller cut one cycle's a hundredfold, and giving fragments that differ only in H their own sizes, in place of one, moved some onsets by over 200 K, in several functionals alike. The model also assumes that H crowds only H, that bare metal atoms crowd only each other, that a co-reactant's own O, N, halogen, Si, B, Al or Zn species crowd only each other (but for O beside a halide or oxide precursor), and that all the rest crowd each other. In DFT's layers those groups do crowd each other. The assumption stands in for a real layer's defects and for reactions on top of it, so the groups' amounts can add up to more than a real face holds. One further run has a single group. Where a layer was calculated in two cells, and its lone fragment binds more strongly in the wider one than in the narrower, that gain is left out, as is any smaller repulsion."}, "checks_against_measurements": ["This model missed our pass mark against published processes (70% of each outcome right, and temperatures within 50 K, better than guessing their median and 75% in order). So did an earlier version, whose cases guided its changes. It ran at its own doses, on flat faces, and is fitted to no case, but wasn't built blind to any. Growth counted, self-limited or not, at any temperature that the paper tried, unless one foreign solid stayed favoured. The figures are rev-vdW-DF2's. Its new cases are too few for a pass. Of 6 processes that grew the metal, it grew it in 3, but all of those are just old cases with one more dose. In 6 that grew an oxide or a nitride, it grew no metal, but nothing else either. For 7 precursors, its temperatures of decomposition were a mean 219 K from the published ones (42% of the absolute temperature; +162 K with its sign), or 120 K (23%; +40 K) if their carbon can become graphite, against 85 K for guessing their median. Many of the published ones are only upper bounds, and one is disputed. On the old cases, which are no test of the changes, it grew the metal in 19 of the 24 that did (RPBE in 4, and rev-vdW-DF2 in 2 if every adsorbate crowds every other), and wrongly in 3 of the 11 that didn't. It was off by 78 K (16%; +58 K) in 18 lowest reported temperatures of growth, against 47 K for guessing, and by 267 K (50%; +255 K) in 8 of decomposition, or 126 K (24%; +37 K) with graphite, against 86 K. Temperatures outside 50 to 650 °C count as those ends, and without graphite 9 of the 15 precursors didn't decompose below 650 °C. Most of the processes that grew the metal burn the ligands of Ru, Rh or Ir, and none confirms the model's growth from a chloride, or of a silicide or an aluminide.", "Against the tabulated enthalpies of 26 whole reactions of 12 precursors (halides, carbonyls and RuO₄), for each molecule of precursor, the mean absolute error was 1.57 eV (47% of the mean size) in rev-vdW-DF2, 1.59 (47%) in r²SCAN+rVV10, 1.94 (57%) in optB88-vdW and 1.76 (52%) in RPBE. Every one was too far uphill in every method, so the methods' spread doesn't show this error. VASP repeated three of them in all but RPBE, and was a further 0.05 to 0.36 eV uphill (2% to 13% of the error). In rev-vdW-DF2, 93 differences between them of over 0.3 eV (5.1 on average) were 15% off, and 95% had the right sign. So rev-vdW-DF2 missed our pass mark (0.5 eV and 15%). For 3 that burn two precursors' ligands, the mean absolute error was 5.53 eV (8.9% of the mean size) in rev-vdW-DF2, 4.46 (7.1%) in r²SCAN+rVV10, 5.67 (9.1%) in optB88-vdW and 4.88 (7.8%) in RPBE. So rev-vdW-DF2 missed our pass mark (the same).", "Against 15 barriers of small molecules on Ru, Rh, Ir and NiAl, derived from measurements (three are those of functionals that match molecular beams, one of them RPBE), the mean absolute error was 0.41 eV (46% of the mean size) in rev-vdW-DF2, 0.50 (55%) in r²SCAN+rVV10, 0.35 (39%) in optB88-vdW and 0.16 (18%) in RPBE. On average rev-vdW-DF2 put the 7 from the gas 0.56 eV (77%) too low, the 5 splittings on the surface 0.29 eV (31%) too low and the 3 recombinations 0.28 eV (22%) too high. In rev-vdW-DF2, 29 differences between them of over 0.2 eV (0.87 on average) were 58% off, and 86% had the right sign. So rev-vdW-DF2 missed our pass mark (0.2 eV and 25%, with differences under 50% off and 85% right in sign). RPBE met it. Trends between faces are barely tested. No measured case had a halogen, a precursor or a large ligand, or was on Mo or a silicide.", "Against 9 binding energies of H, O and small molecules on Ru, Rh and Ir, derived from measurements, the mean absolute error was 0.33 eV (29% of the mean size) in rev-vdW-DF2, 0.49 (43%) in r²SCAN+rVV10, 0.33 (29%) in optB88-vdW and 0.29 (25%) in RPBE. In rev-vdW-DF2, all of them were too strong. RPBE's error is mostly that of NH₃ and two alkanes, which it binds too weakly or not at all. In rev-vdW-DF2, 7 differences between them of over 0.2 eV (0.61 on average) were 25% off, and 100% had the right sign. So rev-vdW-DF2 missed our pass mark (0.2 eV and 25%, with differences under 50% off and 85% right in sign). Trends between faces are barely tested. No measured case had a halogen, a precursor or a large ligand, or was on Mo or a compound."], "this_network": {"fragments": 72, "steps": {"with a saddle": 94, "with no saddle on their lowest proposed path": 4, "with an estimated top": 2, "dropped, since a fragment of theirs falls apart by itself": 1}, "layers": 13}, "how_steps_are_given": "Each functional's list is the reaction energy and the barrier (electronic, in eV), and log10 of the rate constant per second at 200, 300 and 400 °C. All are for the bare face, and count from reactants that lie apart, so crowding changes them. A rate is the constant times each reactant's coverage, and a landing's is for one site at its dose's pressure. The bonds and the prefactor are rev-vdW-DF2's, and the prefactor goes with the electronic barrier at 300 °C. The lists of fastest steps rank only scissions, chosen transfers and desorption, and not additions or most other reverse steps, which may be faster.", "cycle": {"simulation": "rev-vdW-DF2's at 575 °C", "outcome": "self-limited growth, off the film's composition, with solid C favoured", "its last cycle's balance for each Ru atom, to two figures, without traces but with side reactions, which an endless supply of gas can make huge": "RuCp2(g) + 0.96 [Al(CH3)2Cl]2(g) + 200000 Al(CH3)2Cl(g) + 14 H2(g) → 0.19 Ru4Al13(s) + 0.17 RuAl2(s) + 0.051 RuAl6(s) + 0.78 AlCp(g) + 90000 Al(CH3)3(g) + 190 AlH(CH3)2(g) + 90000 Al(CH3)Cl2(g) + 7.3 AlCl3(g) + 18000 AlCl(g) + 0.32 CpH(g) + 43 C2H2(g) + 36000 CH3(g) + 0.83 CH4(g) + 0.066 HCl(g)", "route": "One closed route along that cycle's net flows, for one unit of Ru4Al13. Others run beside it, so its net reaction needn't be the balance. On balance this route takes up no H2.", "net": {"reaction": "4 RuCp2(g) + 26 Al(CH3)2Cl(g) → Ru4Al13(s) + 13 Al(CH3)Cl2(g) + 20 C2H2(g) + 39 CH3(g)", "electronic energy, and free energy at 200, 300 and 400 °C with each gas at 1 bar, in eV": {"rev-vdW-DF2": [105.94, 71.95, 65.92, 59.89], "r²SCAN+rVV10": [100.9, 66.9, 60.87, 54.84], "optB88-vdW": [104.49, 70.5, 64.47, 58.44], "RPBE": [97.74, 63.75, 57.72, 51.69]}, "agreement": "The functionals agree on the sign at 300 °C, where they differ by up to 8.20 eV, or 13% of its mean size.", "by_other_methods": {"about": "Enthalpy at 298 K, partly from measurement. The gases and the solid's free atoms are in each method, in Gaussians, with rev-vdW-DF2's vibrations. The atoms condense by their elements' measured enthalpies of sublimation (CRC Handbook, 2000), and a compound forms from its elements in rev-vdW-DF2. It has no spin–orbit coupling, whose lowering of a heavy atom would put deposition further downhill. No rate or simulation uses it. Against the tabulated enthalpies of 12 reductions of gaseous halides and oxides by H₂, the mean absolute error was 0.46 eV (20% of the mean size) in ωB97M-V, 0.55 (23%) in ωB97M(2) and 0.35 (15%) in CCSD(T). So ωB97M-V missed our pass mark (0.5 eV and 15%). On the 26 reactions by which the slabs' methods were checked, the mean absolute error was 0.72 eV (21% of the mean size) in ωB97M-V, 0.85 (25%) in ωB97M(2) and 0.32 (9.4%) in CCSD(T). On the 3 that burn ligands, the mean absolute error was 1.68 eV (2.7% of the mean size) in ωB97M-V, 1.68 (2.7%) in ωB97M(2) and 0.32 (2.1%) in CCSD(T) (on the 1 that gave a value). No scored case had Rh or Ir.", "enthalpy_at_25_°C_eV": {"CCSD(T)": 97.95, "ωB97M-V": 101.46, "ωB97M(2)": 103.38}}}, "doses": [{"dose": "RuCp2", "sum": "8/5 Ru4Al13(s) + 4 RuCp2(g) → 52/5 RuAl2(s) + 8 cyclo[CCCHCHCH]* + 8 H2(g)", "steps": [{"step": "RuCp2(g) → RuCp2*", "times": "4", "rev-vdW-DF2": [-0.54, 0.0, 3.7, 3.7, 3.6], "r²SCAN+rVV10": [-0.59, 0.0, 3.7, 3.7, 3.6], "optB88-vdW": [-0.62, 0.0, 3.7, 3.7, 3.6], "RPBE": [0.17, 0.17, -1.6, -1.0, -0.6]}, {"step": "RuCp2* → Ru(cyclo[CCHCHCHCH])(Cp)* + H*", "times": "4", "rev-vdW-DF2": [-1.51, 0.97, 3.4, 4.9, 6.0], "r²SCAN+rVV10": [-1.16, 1.03, 2.7, 4.4, 5.6], "optB88-vdW": [-1.61, 0.99, 3.2, 4.8, 5.9], "RPBE": [-0.8, 1.3, -0.1, 2.0, 3.6], "bonds_at_the_saddle": "C–H 1.74 Å", "log10_prefactor": 13.4}, {"step": "Ru(cyclo[CCHCHCHCH])(Cp)* → Ru(Cp)* + cyclo[CCHCHCHCH]*", "times": "4", "rev-vdW-DF2": [0.02, 0.68, 6.0, 7.3, 8.1], "r²SCAN+rVV10": [0.15, 0.73, 5.5, 6.8, 7.7], "optB88-vdW": [-0.06, 0.63, 6.6, 7.7, 8.5], "RPBE": [-0.24, 0.59, 7.0, 8.1, 8.8], "bonds_at_the_saddle": "Ru–C 3.15 Å", "log10_prefactor": 13.2}, {"step": "Ru(Cp)* → Ru* + (Cp)*", "times": "4", "note": "Its lowest proposed path only rose, with no saddle, so the barrier is a lower bound for that path.", "rev-vdW-DF2": [-2.0, 0.8, 2.7], "r²SCAN+rVV10": [1.77, 1.77, -5.0, -1.7, 0.6], "optB88-vdW": [1.34, 1.34, -0.5, 1.8, 3.5], "RPBE": [1.42, 1.42, -1.9, 0.7, 2.5], "log10_prefactor": 13.9}, {"step": "(Cp)* → cyclo[CCHCHCHCH]* + H*", "times": "4", "rev-vdW-DF2": [0.4, 1.64, -3.7, -0.9, 1.0], "r²SCAN+rVV10": [0.59, 1.67, -4.1, -1.3, 0.7], "optB88-vdW": [0.32, 1.67, -4.0, -1.2, 0.8], "RPBE": [0.44, 1.62, -3.6, -0.8, 1.1], "bonds_at_the_saddle": "C–H 1.29 Å", "log10_prefactor": 13.4}, {"step": "cyclo[CCHCHCHCH]* → cyclo[CCCHCHCH]* + H*", "times": "8", "rev-vdW-DF2": [-0.01, 1.63, -3.2, -0.4, 1.6], "r²SCAN+rVV10": [0.02, 1.61, -2.9, -0.2, 1.7], "optB88-vdW": [-0.06, 1.69, -3.8, -0.9, 1.1], "RPBE": [0.09, 1.88, -5.8, -2.6, -0.3], "bonds_at_the_saddle": "C–H 1.83 Å", "log10_prefactor": 13.9}, {"step": "2 H* → H2*", "times": "8", "rev-vdW-DF2": [0.34, 1.19, 0.7, 2.8, 4.3], "r²SCAN+rVV10": [0.15, 1.0, 2.8, 4.5, 5.8], "optB88-vdW": [0.44, 1.35, -1.0, 1.4, 3.2], "RPBE": [0.33, 1.31, -0.6, 1.8, 3.5], "bonds_at_the_saddle": "H–H 1.11 Å", "log10_prefactor": 13.3}, {"step": "H2* → H2(g)", "times": "8", "rev-vdW-DF2": [0.05, 0.05, 11.7, 11.7, 11.6], "r²SCAN+rVV10": [0.04, 0.04, 11.8, 11.7, 11.6], "optB88-vdW": [0.06, 0.06, 11.6, 11.6, 11.5], "RPBE": [-0.01, 0.0, 12.3, 12.1, 12.0], "log10_prefactor": 12.1}, {"step": "Ru* → Ru(s)", "times": "4", "reaction_energy_eV": {"rev-vdW-DF2": -1.54, "r²SCAN+rVV10": -1.83, "optB88-vdW": -1.37, "RPBE": -1.11}}, {"step": "1/5 Ru4Al13(s) → 4/5 RuAl2(s) + Al*", "times": "8", "reaction_energy_eV": {"rev-vdW-DF2": 0.85, "r²SCAN+rVV10": 1.13, "optB88-vdW": 0.81, "RPBE": 0.8}}, {"step": "1/2 Ru(s) + Al* → 1/2 RuAl2(s)", "times": "8", "reaction_energy_eV": {"rev-vdW-DF2": -1.8, "r²SCAN+rVV10": -2.19, "optB88-vdW": -1.74, "RPBE": -1.76}}]}, {"dose": "Al(CH3)2Cl", "sum": "52/5 RuAl2(s) + 26 Al(CH3)2Cl(g) → 13/5 Ru4Al13(s) + 13 Al(CH3)Cl2(g) + 39 CH3(g)", "steps": [{"step": "Al(CH3)2Cl(g) → Al(CH3)2Cl*", "times": "26", "rev-vdW-DF2": [-1.77, 0.0, 4.7, 4.9, 4.8], "r²SCAN+rVV10": [-1.95, 0.0, 4.0, 4.8, 4.8], "optB88-vdW": [-1.79, 0.0, 4.5, 4.9, 4.8], "RPBE": [-0.88, 0.0, 4.9, 4.9, 4.8]}, {"step": "Al(CH3)2Cl* → Al(CH3)2* + Cl*", "times": "13", "rev-vdW-DF2": [0.54, 0.54, 7.4, 8.4, 9.1], "r²SCAN+rVV10": [0.68, 0.68, 6.0, 7.2, 8.1], "optB88-vdW": [0.52, 0.52, 7.7, 8.7, 9.3], "RPBE": [0.38, 0.46, 8.2, 9.1, 9.7], "bonds_at_the_saddle": "Al–Cl 3.73 Å", "log10_prefactor": 13.2}, {"step": "Al(CH3)2Cl* → Al(CH3)Cl* + CH3*", "times": "13", "rev-vdW-DF2": [0.43, 0.88, 3.9, 5.6, 6.7], "r²SCAN+rVV10": [0.64, 1.2, 0.5, 2.7, 4.3], "optB88-vdW": [0.36, 0.81, 4.7, 6.2, 7.2], "RPBE": [0.23, 0.79, 4.9, 6.4, 7.4], "bonds_at_the_saddle": "Al–C 3.41 Å", "log10_prefactor": 13.3}, {"step": "Al(CH3)2* → Al(CH3)* + CH3*", "times": "13", "rev-vdW-DF2": [0.34, 0.6, 6.4, 7.4, 8.2], "r²SCAN+rVV10": [0.66, 0.93, 2.8, 4.5, 5.7], "optB88-vdW": [0.33, 0.55, 6.9, 7.9, 8.6], "RPBE": [0.27, 0.68, 5.5, 6.7, 7.6], "bonds_at_the_saddle": "Al–C 3.56 Å", "log10_prefactor": 12.7}, {"step": "Al(CH3)Cl* + Cl* → Al(CH3)Cl2*", "times": "13", "rev-vdW-DF2": [-0.48, 0.04, 11.6, 11.7, 11.8], "r²SCAN+rVV10": [-0.62, 0.04, 11.6, 11.7, 11.8], "optB88-vdW": [-0.45, 0.04, 11.6, 11.7, 11.8], "RPBE": [-0.32, 0.13, 10.7, 11.0, 11.1], "bonds_at_the_saddle": "Al–Cl 3.89 Å", "log10_prefactor": 12.1}, {"step": "Al(CH3)Cl2* → Al(CH3)Cl2(g)", "times": "13", "rev-vdW-DF2": [2.19, 2.19, -4.9, -1.0, 1.8], "r²SCAN+rVV10": [2.31, 2.31, -6.1, -2.0, 0.9], "optB88-vdW": [2.25, 2.25, -5.4, -1.4, 1.4], "RPBE": [1.35, 1.35, 4.1, 6.5, 8.1], "log10_prefactor": 18.3}, {"step": "Al(CH3)* → Al* + CH3*", "times": "13", "rev-vdW-DF2": [-0.21, 0.18, 10.7, 11.0, 11.3], "r²SCAN+rVV10": [-0.04, 0.4, 8.4, 9.1, 9.6], "optB88-vdW": [-0.28, 0.11, 11.5, 11.7, 11.8], "RPBE": [-0.32, 0.21, 10.4, 10.8, 11.1], "bonds_at_the_saddle": "Al–C 2.97 Å", "log10_prefactor": 12.7}, {"step": "4/5 RuAl2(s) + Al* → 1/5 Ru4Al13(s)", "times": "13", "reaction_energy_eV": {"rev-vdW-DF2": -0.85, "r²SCAN+rVV10": -1.13, "optB88-vdW": -0.81, "RPBE": -0.8}}, {"step": "CH3* → CH3(g)", "times": "39", "rev-vdW-DF2": [2.35, 2.35, -8.4, -4.3, -1.4], "r²SCAN+rVV10": [2.12, 2.12, -5.9, -2.2, 0.3], "optB88-vdW": [2.38, 2.38, -8.7, -4.5, -1.6], "RPBE": [2.03, 2.03, -5.0, -1.5, 1.0], "log10_prefactor": 16.4}]}, {"dose": "H2", "sum": "8 cyclo[CCCHCHCH]* + 8 H2(g) → 20 C2H2(g)", "steps": [{"step": "cyclo[CCCHCHCH]* → CHCHCHCC*", "times": "8", "rev-vdW-DF2": [1.35, 1.8, -5.1, -1.9, 0.4], "r²SCAN+rVV10": [1.55, 1.89, -6.1, -2.7, -0.2], "optB88-vdW": [1.26, 1.77, -4.8, -1.6, 0.7], "RPBE": [1.35, 1.8, -5.1, -1.8, 0.5], "bonds_at_the_saddle": "C–C 2.35 Å", "log10_prefactor": 14.0}, {"step": "CHCHCHCC* → CHCHCH* + C2*", "times": "8", "rev-vdW-DF2": [0.32, 1.15, 1.8, 3.8, 5.3], "r²SCAN+rVV10": [0.18, 1.1, 2.3, 4.3, 5.6], "optB88-vdW": [0.24, 1.08, 2.5, 4.5, 5.8], "RPBE": [0.28, 1.16, 1.6, 3.7, 5.2], "bonds_at_the_saddle": "C–C 2.31 Å", "log10_prefactor": 13.9}, {"step": "CHCHCH* → CHCHC* + H*", "times": "8", "rev-vdW-DF2": [0.81, 1.54, -2.1, 0.6, 2.4], "r²SCAN+rVV10": [0.97, 1.58, -2.5, 0.2, 2.1], "optB88-vdW": [0.78, 1.63, -3.0, -0.2, 1.8], "RPBE": [0.84, 1.7, -3.7, -0.8, 1.3], "bonds_at_the_saddle": "C–H 1.80 Å", "log10_prefactor": 14.1}, {"step": "CHCHC* → CHC* + CH*", "times": "8", "rev-vdW-DF2": [1.02, 1.71, -3.6, -0.6, 1.6], "r²SCAN+rVV10": [1.02, 1.67, -3.2, -0.2, 1.9], "optB88-vdW": [1.08, 1.86, -5.2, -1.9, 0.4], "RPBE": [1.0, 1.83, -4.8, -1.6, 0.7], "bonds_at_the_saddle": "C–C 2.24 Å", "log10_prefactor": 14.5}, {"step": "H2(g) → H2*", "times": "8", "rev-vdW-DF2": [-0.05, 0.0, 5.8, 5.7, 5.7], "r²SCAN+rVV10": [-0.04, 0.0, 5.8, 5.7, 5.7], "optB88-vdW": [-0.06, 0.0, 5.8, 5.7, 5.7], "RPBE": [0.01, 0.01, 5.8, 5.7, 5.7]}, {"step": "H2* → 2 H*", "times": "8", "rev-vdW-DF2": [-0.34, 0.86, 1.5, 2.9, 3.9], "r²SCAN+rVV10": [-0.15, 0.84, 1.6, 3.0, 4.0], "optB88-vdW": [-0.44, 0.91, 0.9, 2.4, 3.4], "RPBE": [-0.33, 0.98, 0.2, 1.8, 3.0], "bonds_at_the_saddle": "H–H 1.11 Å", "log10_prefactor": 10.4}, {"step": "CH* → C* + H*", "times": "4", "rev-vdW-DF2": [0.53, 1.45, -1.7, 0.8, 2.7], "r²SCAN+rVV10": [0.76, 1.45, -1.7, 0.9, 2.7], "optB88-vdW": [0.42, -2.0, 0.6, 2.5], "RPBE": [0.43, 1.62, -3.5, -0.6, 1.4], "bonds_at_the_saddle": "C–H 1.67 Å", "log10_prefactor": 13.6}, {"step": "C2* + H* → CHC*", "times": "8", "rev-vdW-DF2": [-0.29, 0.4, 8.3, 9.1, 9.6], "r²SCAN+rVV10": [-0.27, 0.42, 8.1, 8.9, 9.4], "optB88-vdW": [-0.2, 0.44, 7.9, 8.7, 9.3], "RPBE": [-0.33, 0.47, 7.5, 8.4, 9.0], "bonds_at_the_saddle": "C–H 1.88 Å", "log10_prefactor": 12.5}, {"step": "CH* + C* → CHC*", "times": "4", "rev-vdW-DF2": [-0.9, 0.83, 3.8, 5.3, 6.4], "r²SCAN+rVV10": [-0.99, 0.82, 3.8, 5.4, 6.5], "optB88-vdW": [-0.88, 0.86, 3.4, 5.1, 6.2], "RPBE": [-0.83, 0.97, 2.3, 4.1, 5.4], "bonds_at_the_saddle": "C–C 2.32 Å", "log10_prefactor": 12.6}, {"step": "CHC* + H* → C2H2*", "times": "20", "rev-vdW-DF2": [-0.5, 0.52, 7.7, 8.7, 9.4], "r²SCAN+rVV10": [-0.53, 0.35, 9.5, 10.1, 10.6], "optB88-vdW": [-0.55, 0.61, 6.7, 7.8, 8.6], "RPBE": [-0.64, 0.63, 6.5, 7.7, 8.5], "bonds_at_the_saddle": "C–H 1.79 Å", "log10_prefactor": 13.2}, {"step": "C2H2* → C2H2(g)", "times": "20", "rev-vdW-DF2": [1.75, 1.75, -1.6, 1.5, 3.7], "r²SCAN+rVV10": [1.64, 1.64, -0.4, 2.5, 4.6], "optB88-vdW": [1.84, 1.84, -2.5, 0.8, 3.1], "RPBE": [1.39, 1.39, 2.2, 4.7, 6.4], "log10_prefactor": 17.0}]}]}, "competing_reactions": {"fastest_steps_of_each_reactant_and_ligand": {"RuCp2*": [{"step": "RuCp2* → RuCp2(g)", "rev-vdW-DF2": [0.54, 0.54, 10.8, 11.6, 12.1], "r²SCAN+rVV10": [0.59, 0.59, 10.2, 11.1, 11.7], "optB88-vdW": [0.62, 0.62, 9.9, 10.8, 11.5], "RPBE": [-0.17, 0.0, 13.0, 13.1, 13.1], "log10_prefactor": 16.3}, {"step": "RuCp2* → Ru(cyclo[CCHCHCHCH])(Cp)* + H*", "values": "as above"}, {"step": "RuCp2* → Ru(Cp)* + (Cp)*", "rev-vdW-DF2": [-1.9, 1.72, -4.8, -1.9, 0.1], "r²SCAN+rVV10": [-1.6, 1.97, -7.5, -4.1, -1.8], "optB88-vdW": [-1.99, 1.66, -4.1, -1.4, 0.6], "RPBE": [2.08, -8.6, -5.1, -2.5], "bonds_at_the_saddle": "Ru–C 2.24 Å", "log10_prefactor": 13.2}], "Al(CH3)2Cl*": [{"step": "Al(CH3)2Cl* → Al(CH3)2* + Cl*", "values": "as above"}, {"step": "Al(CH3)2Cl* → Al(CH3)Cl* + CH3*", "values": "as above"}, {"step": "Al(CH3)2Cl* → Al(CH3)2Cl(g)", "rev-vdW-DF2": [1.77, 1.77, 0.4, 3.6, 5.7], "r²SCAN+rVV10": [1.95, 1.95, -1.5, 2.0, 4.4], "optB88-vdW": [1.79, 1.79, 0.3, 3.4, 5.6], "RPBE": [0.88, 0.88, 9.9, 11.4, 12.4], "log10_prefactor": 19.2}], "H2*": [{"step": "H2* → H2(g)", "values": "as above"}, {"step": "H2* → 2 H*", "values": "as above"}], "(Cp)*": [{"step": "(Cp)* → cyclo[CCHCHCHCH]* + H*", "values": "as above"}], "CH3*": [{"step": "CH3* → CH2* + H*", "rev-vdW-DF2": [0.78, 1.94, -7.1, -3.8, -1.4], "r²SCAN+rVV10": [1.02, 2.0, -7.7, -4.3, -1.8], "optB88-vdW": [0.7, 2.04, -8.2, -4.7, -2.2], "RPBE": [0.83, 2.09, -8.7, -5.1, -2.5], "bonds_at_the_saddle": "C–H 1.45 Å", "log10_prefactor": 13.3}, {"step": "CH3* → CH3(g)", "values": "as above"}]}, "the_precursor_alone": {"about": "One dose and purge of the precursor on the clean face at 400 °C, in rev-vdW-DF2's simulation.", "gases_given_off_less_taken_up_per_nm2": {"RuCp2(g)": -0.1, "H2(g)": 0.097, "CpH(g)": 0.073}, "left_on_each_nm2": {"cyclo[CCCHCHCH]*": 0.13}, "one_of_its_routes": "RuCp2(g) → Ru(s) + CpH(g) + cyclo[CCCHCHCH]* + 1/2 H2(g)", "steps": [{"step": "RuCp2(g) → RuCp2*", "values": "as above"}, {"step": "RuCp2* → Ru(cyclo[CCHCHCHCH])(Cp)* + H*", "values": "as above"}, {"step": "Ru(cyclo[CCHCHCHCH])(Cp)* → Ru(Cp)* + cyclo[CCHCHCHCH]*", "values": "as above"}, {"step": "Ru(Cp)* → Ru* + (Cp)*", "values": "as above"}, {"step": "cyclo[CCHCHCHCH]* → cyclo[CCCHCHCH]* + H*", "values": "as above"}, {"step": "(Cp)* + H* → CpH*", "rev-vdW-DF2": [-0.05, 0.77, 3.9, 5.2, 6.2], "r²SCAN+rVV10": [-0.12, 0.79, 3.7, 5.1, 6.1], "optB88-vdW": [-0.01, 0.77, 3.8, 5.2, 6.2], "RPBE": [0.07, 0.85, 3.0, 4.5, 5.6], "bonds_at_the_saddle": "C–H 1.69 Å", "log10_prefactor": 12.0}, {"step": "CpH* → CpH(g)", "rev-vdW-DF2": [1.52, 1.52, 2.3, 5.0, 6.9], "r²SCAN+rVV10": [1.43, 1.43, 3.2, 5.8, 7.5], "optB88-vdW": [1.57, 1.57, 1.6, 4.5, 6.5], "RPBE": [0.61, 0.61, 11.9, 13.0, 13.1], "log10_prefactor": 18.3}, {"step": "2 H* → H2*", "times": "1/2", "values": "as above"}, {"step": "H2* → H2(g)", "times": "1/2", "values": "as above"}, {"step": "Ru* → Ru(s)", "values": "as above"}]}, "by_thermodynamics": {"about": "Each reactant's most favourable overall reaction by itself or with the film, whatever its rate, among the calculated solids and this network's gases, by rev-vdW-DF2's free energy at 300 °C.", "RuCp2": {"reaction": "RuCp2(g) → Ru(s) + 15/2 C(s) + 5/2 CH4(g)", "electronic energy, and free energy at 200, 300 and 400 °C with each gas at 1 bar, in eV": {"rev-vdW-DF2": [-4.56, -5.42, -5.58, -5.74], "r²SCAN+rVV10": [-4.64, -5.5, -5.66, -5.82], "optB88-vdW": [-4.73, -5.59, -5.76, -5.91], "RPBE": [-3.37, -4.23, -4.39, -4.54]}, "agreement": "The functionals agree on the sign at 300 °C, where they differ by up to 1.37 eV, or 26% of its mean size."}, "Al(CH3)2Cl": {"reaction": "4/3 RuAl(s) + Al(CH3)2Cl(g) → 2/3 Ru2Al3(s) + 1/3 AlCl3(s) + 1/2 C(s) + 3/2 CH4(g)", "electronic energy, and free energy at 200, 300 and 400 °C with each gas at 1 bar, in eV": {"rev-vdW-DF2": [-1.63, -1.45, -1.41, -1.38], "r²SCAN+rVV10": [-1.81, -1.62, -1.59, -1.55], "optB88-vdW": [-1.58, -1.39, -1.36, -1.32], "RPBE": [-1.16, -0.98, -0.95, -0.91]}, "agreement": "The functionals agree on the sign at 300 °C, where they differ by up to 0.64 eV, or 48% of its mean size."}, "H2": "none"}, "decomposition_in_the_gas": {"method": "Single points in Gaussian bases in our DFT code, on PBE0-D3(BJ) structures, for the single steps that a search with the learned potential OrbMol-v2 found likeliest. Saddles have transition-state theory's rates, and bonds that break without one a ceiling, from rejoining at every collision. The rates are for 10 Pa of the vapour in 100 Pa of N2, and are forward ones alone, so less is lost where the products rejoin. Surfaces, chains and routes of several steps aren't counted, and can be far faster. Against 5 measured rates of silanes' and aluminium alkyls' eliminations at high pressure, the rates were off by a mean factor of 18.1 in ωB97M-V, 19.8 in PBE0-D3(BJ) and 86.0 in r²SCAN-D4. As free-energy barriers, in ωB97M-V, 8 differences between them of over 0.2 eV (0.68 on average) were 29% off, and 100% had the right sign. So ωB97M-V missed our pass mark (tenfold, with differences under 50% off and 85% right in sign). No transition metal's rate was checked, nor the slowing at low pressure. These rates aren't in the simulation.", "RuCp2": {"fastest_at_400_°C": "RuCp2 → Ru(cyclo[CCHCHCHCH])Cp + H", "log10 of a ceiling on the calculated channels' forward rate per second at 200, 300 and 400 °C": {"ωB97M-V": [-35.8, -26.4, -19.7], "PBE0-D3(BJ)": [-33.4, -24.4, -18.0], "r²SCAN-D4": [-32.1, -23.3, -17.1], "ωB97M(2)": [-35.1, -25.8, -19.2], "CCSD(T)": [-34.8, -25.5, -19.0]}}, "Al(CH3)2Cl": {"fastest_at_400_°C": "Al(CH3)2Cl → Al(CH3)Cl + CH3", "doubts": ["Some of these results are doubtful; see the notes after them."], "log10 of a ceiling on the calculated channels' forward rate per second at 200, 300 and 400 °C": {"ωB97M-V": [-21.8, -14.8, -9.9], "PBE0-D3(BJ)": [-19.4, -12.7, -8.2], "r²SCAN-D4": [-18.0, -11.5, -7.2], "ωB97M(2)": [-21.3, -14.4, -9.6], "CCSD(T)": [-20.6, -13.8, -9.1]}, "notes_on_the_results": {"doubts": ["The splitting of Al2(CH3)4Cl2 isn't counted as decomposition. In ωB97M-V, 0.942% of the formula units in 10 Pa are single Al(CH3)2Cl at 100 °C, and 100% at 400 °C. The total lacks their reactions with each other, and the oligomers' own channels."]}}, "H2": {"fastest_at_400_°C": "H2 → 2 H", "log10 of a ceiling on the calculated channels' forward rate per second at 200, 300 and 400 °C": {"ωB97M-V": [-39.8, -31.6, -25.8], "PBE0-D3(BJ)": [-38.0, -30.1, -24.5], "r²SCAN-D4": [-39.4, -31.3, -25.6], "ωB97M(2)": [-39.8, -31.6, -25.8], "CCSD(T)": [-40.2, -31.9, -26.1]}}}}, "simulated_growth": {"about": "Simulated every 25 °C. Growth is the metal's atoms a nm² in the last cycle, and counts from 0.15. It's unlimited, as in chemical vapour deposition, if it's over 30 or if a dose of the precursor by itself still deposits over a quarter as much after 200 to 1,900 s of it, on the shared steps, which lack any traps or routes that this cycle's add. That deposit may then still be changing, by tenfold or more. What one reactant deposits otherwise is named at about that share, and etching is a net loss of the metal. Such rates assume an endless supply of gas. Self-limited growth needn't be saturated, since the cycle may clear the residues that stop a reactant by itself. A window is where growth is self-limited, the metal's share of the deposit is within 9 at.% of the film's, the precursor doesn't go on depositing with its residues, and no foreign solid is named. One is named only if it's favoured at the end of every dose (in unlimited growth, of the precursor's), among the elements and the incomplete set of compounds, nearly all binary, that were calculated. The face also has to hold over one atom a nm² of each of its foreign elements, even if only in whole ligands, so a solid may be favoured within a window too. Of several, the one that gains most for each of its atoms is named, though another may be more stable. All four functionals put every checked deposition from a halide, a carbonyl or RuO4 too far uphill, by about half of its enthalpy's mean size, so a lack of growth, or etching, may be false even where they agree.", "doubt": "The precursor's carbon has no sink in the model's main runs, so any that stays shuts the face, and limits the growth by assumption. A lack of deposition by the precursor alone, or a window's upper end, is therefore no sign that it's stable. In the other limit, if its carbon can also become graphite with no barrier, which may be too easy, the precursor alone first goes on depositing at 525 °C in rev-vdW-DF2. Only bare C atoms and chains become graphite, so any other fragments can jam the face, and delay that by over 100 K.", "rev-vdW-DF2": {"outcomes": {"50 °C": "no growth of RuAl", "75 to 450 °C": "no growth of RuAl, with solid C favoured", "475 to 525 °C": "no growth of RuAl, with solid C favoured; the co-reactant by itself, from the clean face, goes on depositing its own metal", "550 °C": "growth, off the film's composition, with solid C favoured; the co-reactant by itself, from the clean face, goes on depositing its own metal", "575 °C": "self-limited growth, off the film's composition, with solid C favoured", "600 to 650 °C": "self-limited growth, off the film's composition"}, "°C": [100, 150, 200, 250, 300, 350, 400], "Ru in a cycle": [0, 0, 0, 0, 0.013, 0, 0.014], "Al in a cycle": [0, 0, 0.018, 0, 0.039, 0.0085, 0.035], "Ru from the precursor alone, with no sink for its carbon": [0, 0, 0.011, 0.01, 0.012, 0, 0], "Ru from the precursor alone, if its residues can form solids, and its carbon graphite, with no barrier": [0, 0, 0.011, 0.01, 0.012, 0, 0], "still_changing_in_the_last_cycle": "300 to 350 °C", "C left in broken ligands by its first dose": [0, 0.011, 0.031, 0.075, 0.17, 0.35, 0.67], "at_400_°C_where_the_cycles_give_no_growth": {"left_on_each_nm2": {"cyclo[CCCHCHCH]*": 2.8, "Al*": 1.3, "Cl*": 0.93}, "most_limiting_step": "None was found within a few cycles, but making cyclo[CCHCHCHCH]* + H* → (Cp)* ten times faster both ways helps later. Over the last 20 of 200 more cycles the mean growth is 0.022 with that haste, and 0.014 without. No other step was followed so long."}}, "r²SCAN+rVV10": {"outcomes": {"50 to 75 °C": "no growth of RuAl", "100 to 250 °C": "no growth of RuAl, with solid C favoured", "275 °C": "no growth of RuAl, with solid C favoured; the co-reactant by itself, from the clean face, goes on depositing its own metal", "300 °C": "the cycles deposit an excess of the co-reactant's metal, with solid C favoured; the co-reactant by itself, from the clean face, goes on depositing its own metal", "325 to 375 °C": "the cycles deposit an excess of the co-reactant's metal, with solid Al4C3 favoured; the co-reactant by itself, from the clean face, goes on depositing its own metal", "400 to 525 °C": "the cycles deposit an excess of the co-reactant's metal, with solid C favoured; the co-reactant by itself, from the clean face, goes on depositing its own metal", "550 to 600 °C": "the cycles deposit an excess of the co-reactant's metal, off the film's composition, with solid C favoured; the co-reactant by itself, from the clean face, goes on depositing its own metal", "625 to 650 °C": "the cycles deposit an excess of the co-reactant's metal, off the film's composition; the co-reactant by itself, from the clean face, goes on depositing its own metal"}, "°C": [100, 150, 200, 250, 300, 350, 400], "Ru in a cycle": [0, 0, 0, 0.0052, 0.013, 0.015, 0.013], "Al in a cycle": [0, 0, 0.0056, 0.045, 1.2, 14, 98], "Ru from the precursor alone, with no sink for its carbon": [0, 0, 0, 0, 0.022, 0.014, 0], "Ru from the precursor alone, if its residues can form solids, and its carbon graphite, with no barrier": [0, 0, 0, 0, 0.022, 0.014, 0], "atoms from Al(CH3)2Cl alone, in one dose after a long exposure of the clean face": [0, 0, 0.0052, 0.052, 1.2, 14, 97], "still_changing_in_the_last_cycle": "250 and 375 °C", "C left in broken ligands by its first dose": [0, 0.0082, 0.024, 0.058, 0.11, 0.25, 0.49], "at_275_°C_where_the_cycles_give_no_growth": {"left_on_each_nm2": {"Al*": 5.6, "Cl*": 1.5, "cyclo[CCCHCHCH]*": 0.99, "Ru(Cp)*": 0.099}, "most_limiting_step": "The face is still slowly filling with C, of which the doses remove less than they bring."}}, "optB88-vdW": {"outcomes": {"50 to 75 °C": "no growth of RuAl", "100 to 500 °C": "no growth of RuAl, with solid C favoured", "525 to 575 °C": "self-limited growth, off the film's composition, with solid C favoured", "600 to 650 °C": "self-limited growth, off the film's composition"}, "°C": [100, 150, 200, 250, 300, 350, 400], "Ru in a cycle": [0, 0, 0, 0.0064, 0, 0, 0.0075], "Al in a cycle": [0, 0, 0.014, 0.013, 0, 0, 0.015], "Ru from the precursor alone, with no sink for its carbon": [0, 0.017, 0.01, 0.022, 0, 0, 0], "Ru from the precursor alone, if its residues can form solids, and its carbon graphite, with no barrier": [0, 0.017, 0.01, 0.022, 0, 0, 0], "still_changing_in_the_last_cycle": "275 to 300 °C", "C left in broken ligands by its first dose": [0.026, 0.071, 0.16, 0.34, 0.61, 1.0, 1.8], "at_400_°C_where_the_cycles_give_no_growth": {"left_on_each_nm2": {"cyclo[CCCHCHCH]*": 2.8, "Cl*": 1.5}, "most_limiting_step": "cyclo[CCHCHCHCH]* + H* → (Cp)*, in the dose and purge of H2. Its barrier on the bare face is 1.34 eV. Made ten times faster both ways, it raises the growth a few cycles later from 0.0075 to 0.017, the most of 35 tried that pile up no residue. Over the last 20 of 200 more cycles the mean growth is 0.017 with that haste, and 0.0075 without."}}, "RPBE": {"outcomes": {"50 to 75 °C": "no growth of RuAl", "100 to 250 °C": "no growth of RuAl, with solid C favoured", "275 °C": "no growth of RuAl; the co-reactant by itself, from the clean face, goes on depositing its own metal", "300 to 525 °C": "the cycles deposit an excess of the co-reactant's metal; the co-reactant by itself, from the clean face, goes on depositing its own metal", "550 °C": "the cycles deposit an excess of the co-reactant's metal", "575 to 650 °C": "no growth of RuAl"}, "°C": [100, 150, 200, 250, 300, 350, 400], "Ru in a cycle": [0, 0, 0, 0, 0, 0, 0], "Al in a cycle": [0, 0.0068, 0.015, 0.16, 2.5, 22, 96], "Ru from the precursor alone, with no sink for its carbon": [0, 0, 0, 0, 0, 0, 0], "Ru from the precursor alone, if its residues can form solids, and its carbon graphite, with no barrier": [0, 0, 0, 0, 0, 0, 0], "atoms from Al(CH3)2Cl alone, in one dose after a long exposure of the clean face": [0, 0, 0.015, 0.14, 2.3, 22, 96], "still_changing_in_the_last_cycle": "175 and 225 to 250 °C", "C left in broken ligands by its first dose": [0, 0, 0, 0, 0, 0, 0], "at_275_°C_where_the_cycles_give_no_growth": {"left_on_each_nm2": {"Al*": 5.8, "CH3*": 0.95}}}, "rev-vdW-DF2, if every adsorbate crowds every other": {"50 °C": "no growth of RuAl", "75 to 325 °C": "no growth of RuAl, with solid C favoured", "350 to 375 °C": "no growth of RuAl, with solid C favoured; the co-reactant by itself, from the clean face, goes on depositing its own metal", "400 to 575 °C": "the cycles deposit an excess of the co-reactant's metal, with solid C favoured; the co-reactant by itself, from the clean face, goes on depositing its own metal", "600 to 650 °C": "the cycles deposit an excess of the co-reactant's metal; the co-reactant by itself, from the clean face, goes on depositing its own metal"}, "rev-vdW-DF2, if a metal atom can join or leave the film with one halogen, as at a kink": {"50 °C": "no growth of RuAl", "75 to 450 °C": "no growth of RuAl, with solid C favoured", "475 to 525 °C": "no growth of RuAl, with solid C favoured; the co-reactant by itself, from the clean face, goes on depositing its own metal", "550 °C": "growth, off the film's composition, with solid C favoured; the co-reactant by itself, from the clean face, goes on depositing its own metal", "575 °C": "self-limited growth, off the film's composition, with solid C favoured", "600 to 650 °C": "self-limited growth, off the film's composition"}}, "one_simulated_cycle": {"about": "Cycle 5 of rev-vdW-DF2's simulation at 575 °C, on each nm². Only the largest amounts are given.", "doses": [{"dose": "RuCp2", "gases_given_off_less_taken_up": {"C2H2(g)": 0.55, "RuCp2(g)": -0.33, "H2(g)": 0.25, "AlCp(g)": 0.16, "CpH(g)": 0.031}, "left_after_its_purge": {"Al*": 2.4, "cyclo[CCCHCHCH]*": 0.82, "C2*": 0.18}, "change_in_solids": {"RuAl2(s)": 0.54, "Ru4Al13(s)": -0.047, "RuAl6(s)": -0.026}}, {"dose": "Al(CH3)2Cl", "gases_given_off_less_taken_up": {"Al(CH3)2Cl(g)": -66000, "Al(CH3)Cl2(g)": 30000, "Al(CH3)3(g)": 30000, "CH3(g)": 12000, "AlCl(g)": 5900, "AlH(CH3)2(g)": 63, "C2H2(g)": 6.9}, "left_after_its_purge": {"C2*": 3.7, "Al*": 2.9, "cyclo[CCCHCHCH]*": 2.0}, "change_in_solids": {"RuAl2(s)": -0.52, "Ru4Al13(s)": 0.12, "RuAl6(s)": 0.048}}, {"dose": "H2", "gases_given_off_less_taken_up": {"C2H2(g)": 6.7, "H2(g)": -5.0, "AlCp(g)": 0.1, "CpH(g)": 0.075, "CH3(g)": 0.014, "C2H4(g)": 0.0064}, "left_after_its_purge": {"Al*": 2.9, "cyclo[CCCHCHCH]*": 0.57, "C2*": 0.15}, "change_in_solids": {"RuAl2(s)": 0.032}}]}, "simulated_window_up_to_400_°C": {"rev-vdW-DF2": "none", "r²SCAN+rVV10": "none", "optB88-vdW": "none", "RPBE": "none", "agreement": "No functional has one.", "rev-vdW-DF2, if every adsorbate crowds every other": "none", "rev-vdW-DF2, if a metal atom can join or leave the film with one halogen, as at a kink": "none"}}